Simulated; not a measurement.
{"formula": "NiGaCrO4", "space_group": "Imma", "property": "a calculation that gave no result", "of": {"calculation": "magnetocrystalline anisotropy", "settings": {"functional": "r2SCAN", "self-consistent": false}}, "method": {"name": "magnetocrystalline anisotropy, for the crystal as relaxed in r²SCAN+U (U = 2.4 eV on Ni and 1 eV on Cr)", "program": "dft"}, "notes": ["The remaining notes are on the crystal's structure and ground state.", "In our tests on oxides, the gap in r²SCAN with a U missed measured ones by 0.5 eV on average, and was about as often too wide as too narrow.", "r²SCAN+U can choose the wrong magnetic order, or give one to a crystal that really has none."], "caution": "The crystal's structure or ground state is in some doubt; see the notes after the results.", "structure": {"cell": {"a": 5.81, "b": 5.868, "c": 8.302}, "sites": [["Ni", "4c", 0.25, 0.25, 0.25], ["Ga", "4e", 0, 0.25, 0.6323], ["Cr", "4a", 0, 0, 0], ["O", "8h", 0, 0.0069, 0.2386], ["O", "8i", 0.2362, 0.25, -0.0003]], "relaxed_in": "r²SCAN+U (U = 2.4 eV on Ni and 1 eV on Cr)", "starting_structure": "a calculated one from the Alexandria database"}, "ground_state": {"method": "r²SCAN+U", "program": "dft", "energy_above_hull_meV_per_atom": 5, "magnetic_order": "antiferromagnetic"}, "notes_on_the_results": {"notes": ["The anisotropy is not settled, since the spins' response to spin–orbit coupling comes out unstable. An unstable response may be the method's fault, or the calculated collinear order may be no minimum.", "The remaining notes are on the crystal's structure and ground state.", "The crystal lies 5 meV per atom above another structure of this formula, one from OQMD in space group P4_122."]}, "run_times": {"this_calculation": ["r²SCAN single point with force-theorem magnetic anisotropy, stopped by an error, 3 runs (28 atoms, 32 k-points, spin-polarised): 73 s to 2.2 min each on 16 vCPUs (AMD EPYC), summing to 5.0 min."]}}